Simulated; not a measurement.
{"formula": "Ca2SeF2", "space_group": "I4/mmm", "property": "Bader charges", "method": {"name": "r²SCAN, with Bader's analysis of the density", "program": "our DFT code", "known_error": "In our tests on over 100 crystals, our DFT code's and VASP's mean charges of an element differed by 0.01 e in the median, and by about 0.3 e at most, in perchlorates, where our DFT code's match a calculation with all the electrons."}, "notes": ["A Bader charge is not an oxidation state: in a salt it's usually smaller, and in an alloy it also counts how the atoms share the space.", "Our own script averages the atoms' charges, and gives any maximum of the density on a bond between two like atoms of a non-metal or metalloid to those atoms.", "The remaining notes are on the crystal's structure and ground state.", "The gap in r²SCAN is typically 20 to 30% too narrow, by our tests."], "values": {"mean_charges_e": {"Ca": 1.6, "Se": -1.5, "F": -0.85}, "mean_basin_volumes_Å3": {"Ca": 12.5, "Se": 36.4, "F": 13.0}}, "structure": {"cell": {"a": 3.787, "c": 12.185}, "sites": [["Ca", "4e", 0, 0, 0.3587], ["Se", "2a", 0, 0, 0], ["F", "4d", 0, 0.5, 0.25]], "relaxed_in": "r²SCAN", "starting_structure": "a calculated one from the Alexandria database"}, "ground_state": {"method": "r²SCAN", "program": "our DFT code", "energy_above_hull_meV_per_atom": 66, "magnetic_order": "none"}, "run_times": {"this_property": ["Our DFT code, r²SCAN single point with Bader charges (5 atoms, 400 k-points): 5 s on 4 vCPUs (AMD EPYC)."]}}